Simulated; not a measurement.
{"formula": "Ti3Nb2C4", "space_group": "C2/m", "property": "shifts of the vibrations at Γ with pressure", "method": {"name": "harmonic modes at Γ, from force constants by perturbation theory in r²SCAN, in cells with 2% less and more volume, with the shape and atoms relaxed", "program": "The DFT code, with our own scripts for the modes and their slopes", "known_error": "In our only test on a metal, Sb, the slope was nearly twice the measured one, while in 14 insulators without moments, half of 62 measured slopes, all under 10 cm⁻¹ per GPa, were met within 0.4."}, "notes": ["A Grüneisen parameter is −d ln ν/d ln V, and a slope is that times the frequency over the bulk modulus, both at zero pressure and 0 K.", "In our tests on 20 non-magnetic metals in r²SCAN, 1.5 times the k-points along each axis changed the highest line's Grüneisen parameter by 3% or less in 18, and by 10 and 14% in the other two.", "In our tests, two codes' Grüneisen parameters differed by up to 0.15 for lines above 170 cm⁻¹, and mostly by up to 0.4 for those from 90 to 150, and none under 90 was compared.", "The cell's angles change too, so the axes' changes needn't add up to the volume's.", "The k-points can move a metal's low modes far: in our tests a denser mesh raised one by half in one metal, and made a large imaginary one real in another."], "caution": "Some of these results are doubtful; see the notes after them.", "structure": {"cell": {"a": 10.224, "b": 3.111, "c": 7.549, "beta": 119.14}, "sites": [["Ti", "2a", 0, 0, 0], ["Ti", "4i", 0.2068, 0, 0.8134], ["Nb", "4i", 0.3963, 0, 0.6116], ["C", "4i", 0.2, 0, 0.2977], ["C", "4i", 0.398, 0, 0.1004]], "relaxed_in": "r²SCAN", "starting_structure": "a calculated one from the Alexandria database"}, "values": {"highest_mode_slope_cm-1_per_GPa": 3.1, "highest_mode_gruneisen_parameter": 0.98, "least_gruneisen_parameter_of_modes_from_50_cm-1": 0.28, "modes": [{"frequency_cm-1": 174, "symmetry": "Ag", "allowed_in": "Raman", "gruneisen_parameter": 0.73, "slope_cm-1_per_GPa": 0.6, "kinetic_energy_and_motion": "Nb 79%, Ti 16%"}, {"frequency_cm-1": 193, "symmetry": "Bg", "allowed_in": "Raman", "gruneisen_parameter": 0.28, "slope_cm-1_per_GPa": 0.2, "kinetic_energy_and_motion": "Nb 92%"}, {"frequency_cm-1": 210, "symmetry": "Au", "allowed_in": "infrared", "gruneisen_parameter": 1.58, "slope_cm-1_per_GPa": 1.5, "kinetic_energy_and_motion": "Ti 52%, Nb 43%"}, {"frequency_cm-1": 222, "symmetry": "Bu", "allowed_in": "infrared", "gruneisen_parameter": 1.45, "slope_cm-1_per_GPa": 1.5, "kinetic_energy_and_motion": "Ti 54%, Nb 42%"}, {"frequency_cm-1": 244, "symmetry": "Ag", "allowed_in": "Raman", "gruneisen_parameter": 1.1, "slope_cm-1_per_GPa": 1.2, "kinetic_energy_and_motion": "Nb 92%"}, {"frequency_cm-1": 261, "symmetry": "Bg", "allowed_in": "Raman", "gruneisen_parameter": 1.53, "slope_cm-1_per_GPa": 1.8, "kinetic_energy_and_motion": "Ti 94%"}, {"frequency_cm-1": 266, "symmetry": "Bu", "allowed_in": "infrared", "gruneisen_parameter": 1.5, "slope_cm-1_per_GPa": 1.8, "kinetic_energy_and_motion": "Ti 71%, Nb 28%"}, {"frequency_cm-1": 269, "symmetry": "Au", "allowed_in": "infrared", "gruneisen_parameter": 1.71, "slope_cm-1_per_GPa": 2.1, "kinetic_energy_and_motion": "Ti 96%"}, {"frequency_cm-1": 299, "symmetry": "Ag", "allowed_in": "Raman", "gruneisen_parameter": 1.5, "slope_cm-1_per_GPa": 2.0, "kinetic_energy_and_motion": "Ti 80%, Nb 16%"}, {"frequency_cm-1": 347, "symmetry": "Bu", "allowed_in": "infrared", "gruneisen_parameter": 1.21, "slope_cm-1_per_GPa": 1.9, "kinetic_energy_and_motion": "Ti 81%, Nb 17%"}, {"frequency_cm-1": 361, "symmetry": "Ag", "allowed_in": "Raman", "gruneisen_parameter": 1.33, "slope_cm-1_per_GPa": 2.2, "kinetic_energy_and_motion": "Ti 92%"}, {"frequency_cm-1": 391, "symmetry": "Bu", "allowed_in": "infrared", "gruneisen_parameter": 1.5, "slope_cm-1_per_GPa": 2.6, "kinetic_energy_and_motion": "Ti 95%"}, {"frequency_cm-1": 525, "symmetry": "Bu", "allowed_in": "infrared", "gruneisen_parameter": 1.52, "slope_cm-1_per_GPa": 3.6, "kinetic_energy_and_motion": "C 85%; stretches Ti–C"}, {"frequency_cm-1": 560, "symmetry": "Ag", "allowed_in": "Raman", "gruneisen_parameter": 1.36, "slope_cm-1_per_GPa": 3.5, "kinetic_energy_and_motion": "C 95%; stretches Ti–C"}, {"frequency_cm-1": 568, "symmetry": "Bu", "allowed_in": "infrared", "gruneisen_parameter": 1.35, "slope_cm-1_per_GPa": 3.5, "kinetic_energy_and_motion": "C 86%; stretches Ti–C and Nb–C"}, {"frequency_cm-1": 569, "symmetry": "Bg", "allowed_in": "Raman", "gruneisen_parameter": 1.37, "slope_cm-1_per_GPa": 3.5, "kinetic_energy_and_motion": "C 99%; stretches Ti–C"}, {"frequency_cm-1": 587, "symmetry": "Ag", "allowed_in": "Raman", "gruneisen_parameter": 1.21, "slope_cm-1_per_GPa": 3.2, "kinetic_energy_and_motion": "C 96%; stretches Nb–C and Ti–C"}, {"frequency_cm-1": 591, "symmetry": "Au", "allowed_in": "infrared", "gruneisen_parameter": 1.3, "slope_cm-1_per_GPa": 3.5, "kinetic_energy_and_motion": "C 95%; stretches Ti–C"}, {"frequency_cm-1": 612, "symmetry": "Au", "allowed_in": "infrared", "gruneisen_parameter": 1.37, "slope_cm-1_per_GPa": 3.8, "kinetic_energy_and_motion": "C 87%; stretches Ti–C and Nb–C"}, {"frequency_cm-1": 622, "symmetry": "Bg", "allowed_in": "Raman", "gruneisen_parameter": 1.2, "slope_cm-1_per_GPa": 3.4, "kinetic_energy_and_motion": "C 96%; stretches Nb–C and Ti–C"}, {"frequency_cm-1": 623, "symmetry": "Bu", "allowed_in": "infrared", "gruneisen_parameter": 1.12, "slope_cm-1_per_GPa": 3.2, "kinetic_energy_and_motion": "C 98%; stretches Nb–C and Ti–C"}, {"frequency_cm-1": 628, "symmetry": "Ag", "allowed_in": "Raman", "gruneisen_parameter": 1.27, "slope_cm-1_per_GPa": 3.6, "kinetic_energy_and_motion": "C 100%; stretches Ti–C"}, {"frequency_cm-1": 655, "symmetry": "Bu", "allowed_in": "infrared", "gruneisen_parameter": 1.09, "slope_cm-1_per_GPa": 3.2, "kinetic_energy_and_motion": "C 97%; stretches Ti–C"}, {"frequency_cm-1": 705, "symmetry": "Ag", "allowed_in": "Raman", "gruneisen_parameter": 0.98, "slope_cm-1_per_GPa": 3.1, "kinetic_energy_and_motion": "C 99%; stretches Ti–C and Nb–C"}], "bulk_modulus_GPa": 221, "percent_change_of_axes_for_1_percent_of_volume": {"a": 0.36, "b": 0.34, "c": 0.38}}, "ground_state": {"method": "r²SCAN", "program": "dft", "energy_above_hull_meV_per_atom": 4, "magnetic_order": "none"}, "notes_on_the_results": {"notes": ["If it's really a metal, free electrons largely hide the infrared lines.", "A separate calculation of its harmonic spectrum, by frozen waves, found no imaginary mode at its own wavevectors."]}, "run_times": {"this_property": ["r²SCAN relaxation in a fixed cell, 7 runs (9 atoms, 882 k-points): from 16 s (2 steps) to 32 s (4 steps) on 16 vCPUs (Intel Xeon), summing to 2.6 min.", "r²SCAN DFPT Γ-point phonons with their ground state, 3 runs (9 atoms, 882 k-points): 22 to 34 min each on 16 vCPUs (Intel Xeon), summing to 85 min.", "Together these used 23 vCPU-hours."]}}